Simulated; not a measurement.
{"reaction": "Ag(hfac)(N2) → Ag(hfac) + N2", "what": "Loss of N2 from (dinitrogen)(hexafluoroacetylacetonato)silver as a neutral molecule, in the gas", "ligands": {"hfac": "hexafluoroacetylacetonato", "N2": "dinitrogen"}, "about": "Each species is calculated as one uncharged molecule in vacuum, in its lowest form found, whatever its form in a real solid, liquid or vapour. Molecules are chosen to fill series, and some have never been made.", "series": ["Loss of L from Ag(hfac)L as a neutral molecule, in the gas"], "method": {"program": "The DFT code, in Gaussian basis sets, with all electrons and scalar relativity (X2C).", "structures": "Shapes, conformers and spins were searched with the learned potential OrbMol-v2. The lowest few of each spin were then relaxed in PBE0-D3(BJ), which also gave the harmonic vibrations. That used x2c-TZVPPall on C and H, and the energies' basis on other atoms.", "energies": "Single points on those structures, each with a search for lower electronic states, in x2c-TZVPPall (quadruple zeta from K on) with added diffuse functions, and with no counterpoise correction. Open shells are unrestricted, and so is a singlet where that lowers it. Each species has the spin that is lowest in ωB97M-V, which is the main method. ωB97M(2) is a double hybrid. Its second-order term can fail badly for a partly filled d shell, above all in the first row.", "CCSD(T)": "On restricted Hartree–Fock orbitals, in x2c-TZVPPall, plus MP2's change on going to x2c-QZVPPall with added diffuse functions. Hf to Hg instead have cc-pwCVTZ-PP and cc-pwCVQZ-PP, with core potentials. The valence is correlated, with any shells just under it, and the rest is frozen. It isn't extrapolated to a complete basis.", "thermal_terms": "An ideal gas at 1 bar, of rigid rotors with PBE0-D3(BJ)'s unscaled harmonic vibrations. The entropy of modes under about 100 cm⁻¹ is damped by Grimme's formula. Only one conformer counts, so entropies and free energies of floppy molecules are rough. All the methods share these terms, and the spin–orbit shift.", "charges_and_bond_orders": "Intrinsic charges and spin populations come from the DFT code's own form of intrinsic atomic orbitals, and bond orders are Wiberg–Mayer indices in similar orbitals.", "spin_orbit_coupling": "Its shift is that of self-consistent two-component PBE0, in a triple-zeta basis with spin–orbit core potentials on heavy atoms. A light degenerate radical has its first-order lowering instead, and a free F, Cl or Br atom has its hydride's shift plus that lowering (an atom's from the DFT code's built-in PBE atom)."}, "check_against_measurements": "This reaction counts as unchecked, as the check had too few cases like it. On 25 measured binding enthalpies of neutral ligands (mostly CO on transition metals, and amines and ethers on group 13), ωB97M-V is off by a mean of 13 kJ/mol (12%), and misses the marks that were set beforehand.", "check_of_the_search": "Of 139 random reactions that were searched again, with 2.5 times the effort and other random starts, 0 of 263 species and 2 of 32 saddles came out over 4 kJ/mol lower. The largest fall in a barrier was 41 kJ/mol (13%). The reaction enthalpies moved by a mean of 0.1 kJ/mol (0.04%). That leaves out 1 whose repeat hadn't ended.", "products_less_reactants": {"enthalpy_at_298_K_kJ_per_mol": {"ωB97M-V": 31.2, "PBE0-D3(BJ)": 41.4, "r²SCAN-D4": 56.2, "ωB97M(2)": 39.8, "CCSD(T)": 38.1}, "agreement": "The 5 values agree on its sign. They span 25 kJ/mol, or 80% of ωB97M-V's.", "its_parts_kJ_per_mol": {"ωB97M-V electronic energy": 35.2, "spin–orbit shift": 0.3, "PBE0-D3(BJ) zero-point energy": -3.9, "heating to 298 K": -0.4}, "PBE0-D3(BJ)_entropy_at_298_K_J_per_mol_K": 126, "ωB97M-V_Gibbs_energy_at_1_bar_kJ_per_mol": {"298 K": -6, "500 K": -33, "700 K": -60}, "D3(BJ)_dispersion's_part_of_PBE0's_value_kJ_per_mol": 4.2}, "the_broken_bond_in_PBE0-D3(BJ)": {"ligand": "N2", "distances_Å": {"Ag–N": 2.127}, "bond_order": 0.29, "relaxed_force_constant_N_per_m": 67, "ligand's_intrinsic_charge_e": 0.04, "ligand's_Bader_charge_e": 0.01, "electronic_energy_to_part_the_unrelaxed_fragments_kJ_per_mol": 47, "their_relaxation_afterwards_kJ_per_mol": {"the rest": -1, "the ligand": 0}}, "ceilings_on_the_rate": {"method": "A rough ceiling, as no path was searched: the equilibrium constant, times the rate at which the two products would rejoin if every collision of hard spheres 5 Å across did so, and at most kT/h. A barrier to rejoining, a change of spin or the need to line up makes the real rate lower, perhaps by powers of ten. It's the forward rate alone, in the high-pressure limit, so a small molecule at a reactor's pressure can be far slower, and a surface far faster. The rates aren't checked against measurements, and an error of 10 kJ/mol changes one 8-fold at 300 °C. The methods share their entropies, whose error can be tenfold too, and isn't in the spread.", "200 °C": {"log10_of_the_rate_per_s": {"ωB97M-V": 13.0, "PBE0-D3(BJ)": 12.0, "r²SCAN-D4": 10.4, "ωB97M(2)": 12.2, "CCSD(T)": 12.4}, "spread_across_methods_in_powers_of_ten": 2.6, "at the cap that kT/h sets": ["ωB97M-V"]}, "300 °C": {"log10_of_the_rate_per_s": {"ωB97M-V": 13.1, "PBE0-D3(BJ)": 12.8, "r²SCAN-D4": 11.5, "ωB97M(2)": 13.0, "CCSD(T)": 13.1}, "spread_across_methods_in_powers_of_ten": 1.6, "at the cap that kT/h sets": ["ωB97M-V", "CCSD(T)"]}, "400 °C": {"log10_of_the_rate_per_s": {"ωB97M-V": 13.1, "PBE0-D3(BJ)": 13.1, "r²SCAN-D4": 12.2, "ωB97M(2)": 13.1, "CCSD(T)": 13.1}, "spread_across_methods_in_powers_of_ten": 0.9, "at the cap that kT/h sets": ["ωB97M-V", "PBE0-D3(BJ)", "ωB97M(2)", "CCSD(T)"]}}, "species": [{"species": "Ag(hfac)(N2)", "name": "(dinitrogen)(hexafluoroacetylacetonato)silver", "formula": "C5HAgF6N2O2", "spin": "singlet", "starts_relaxed": {"by the learned potential": 40, "by DFT, until clearly higher": 4}, "in_PBE0-D3(BJ)": {"bonds_to_the_centre": [{"ligand": "hfac", "count": 1, "binds": "by 2 of its 2 possible donor atoms", "distances_Å": {"Ag–O": [2.199, 2.199]}, "sum_of_those_bonds'_orders": 0.39, "ligand's_intrinsic_charge_e": -0.79}, {"ligand": "N2", "count": 1, "distances_Å": {"Ag–N": 2.127}, "bond_order": 0.29, "relaxed_force_constant_N_per_m": 67, "ligand's_intrinsic_charge_e": 0.04}], "angles_degrees": {"N–Ag–O": [137], "O–Ag–O": [86]}, "centre's_charge_e": {"intrinsic": 0.75, "Bader": 0.75}, "dipole_moment_D": 5.44, "highest_filled_level_eV": -7.35, "orbital_gap_eV": 5.05, "zero_point_energy_kJ_per_mol": 193.2, "entropy_at_298_K_J_per_mol_K": 555, "strongest_harmonic_infrared_bands_[cm⁻¹,km/mol]": [[1189, 672], [1232, 455], [1282, 391], [1555, 319], [1716, 495]], "atoms_Å": "Ag 0.000 0.000 0.000; F 0.209 3.747 -3.079; C 0.387 2.555 -3.653; F 1.313 2.698 -4.605; F -0.756 2.213 -4.250; C 0.760 1.505 -2.585; O -0.116 1.380 -1.708; C 1.984 0.850 -2.728; C 2.468 -0.121 -1.851; C 3.845 -0.742 -2.166; F 4.413 -0.245 -3.267; F 3.724 -2.061 -2.334; F 4.684 -0.533 -1.149; O 1.954 -0.591 -0.817; H 2.598 1.113 -3.573; N -1.209 -0.524 1.671; N -1.824 -0.792 2.529"}}, {"species": "Ag(hfac)", "name": "(hexafluoroacetylacetonato)silver", "formula": "C5HAgF6O2", "spin": "singlet", "spins_tried": ["singlet", "triplet"], "starts_relaxed": {"by the learned potential": 30, "by DFT, until clearly higher": 5}, "in_PBE0-D3(BJ)": {"bonds_to_the_centre": [{"ligand": "hfac", "count": 1, "binds": "by 2 of its 2 possible donor atoms", "distances_Å": {"Ag–O": [2.201, 2.201]}, "sum_of_those_bonds'_orders": 0.43, "ligand's_intrinsic_charge_e": -0.78}], "angles_degrees": {"O–Ag–O": [90]}, "centre's_charge_e": {"intrinsic": 0.79, "Bader": 0.75}, "dipole_moment_D": 4.75, "highest_filled_level_eV": -7.44, "orbital_gap_eV": 4.45, "zero_point_energy_kJ_per_mol": 174.4, "entropy_at_298_K_J_per_mol_K": 490, "strongest_harmonic_infrared_bands_[cm⁻¹,km/mol]": [[1191, 674], [1233, 418], [1286, 344], [1548, 425], [1709, 413]], "atoms_Å": "Ag 0.000 0.000 0.000; F 0.811 1.097 5.278; C 1.409 0.657 4.170; F 1.887 -0.562 4.426; F 2.444 1.461 3.922; C 0.475 0.608 2.939; O 1.060 0.189 1.920; C -0.845 1.024 3.128; C -1.854 1.063 2.161; C -3.243 1.563 2.616; F -4.158 0.613 2.410; F -3.295 1.901 3.906; F -3.596 2.635 1.904; O -1.836 0.755 0.952; H -1.114 1.347 4.119"}}, {"species": "N2", "name": "nitrogen", "formula": "N2", "smiles": "N#N", "spin": "singlet"}], "run_times": ["search over shapes, conformers and spins, with the learned potential OrbMol-v2, 3 runs (2 to 17 atoms): 12 to 118 s each on 4 vCPUs (AMD EPYC).", "PBE0-D3(BJ) relaxations and vibrations, in the DFT code, 2 runs (15 to 17 atoms): 1,056 to 1,083 s each on 8 vCPUs (AMD EPYC).", "single points in four functionals, with PBE0's charges and bond orders, in the DFT code, 2 runs (15 to 17 atoms): 291 to 303 s each on 8 vCPUs (AMD EPYC).", "PBE0-D3(BJ) relaxations and vibrations, in the DFT code (2 atoms): 4 s on 4 vCPUs (AMD EPYC).", "single points in four functionals, with PBE0's charges and bond orders, in the DFT code (2 atoms): 9 s on 4 vCPUs (AMD EPYC).", "PBE0 single points without and with spin–orbit coupling, in the DFT code, 2 runs (15 to 17 atoms): 24 to 46 s each on 8 vCPUs (AMD EPYC).", "CCSD(T) in a triple-zeta basis, and MP2 in a quadruple-zeta one, in the DFT code, 2 runs (15 to 17 atoms): 37 to 57 s each on one H200.", "PBE0 single points without and with spin–orbit coupling, in the DFT code (2 atoms): 3 s on 4 vCPUs (AMD EPYC).", "CCSD(T) in a triple-zeta basis, and MP2 in a quadruple-zeta one, in the DFT code (2 atoms): 3 s on 4 vCPUs (AMD EPYC).", "PBE0-D3(BJ) single points of the two unrelaxed fragments, in the DFT code (15 atoms): 50 s on 8 vCPUs (AMD EPYC)."]}